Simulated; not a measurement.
{"formula": "LaPd2Cu3", "space_group": "P6/mmm", "property": "optical response and colour of a metal", "method": {"name": "r²SCAN", "program": "dft", "known_error": "In our tests on 21 metals, its reflectance near 633 nm missed the measured one by 4 percentage points in the median, but by 19 to 28 in copper, TiN and AuAl₂, and in an earlier test by 38 in VN."}, "notes": ["The spectrum is that of independent particles, without local fields or spin–orbit coupling. The free electrons' damping isn't calculated, but taken as 0.1 eV. The transitions between bands are smeared by 0.1 eV, and their lifetimes, which would smooth peaks and dips, are left out.", "A reflectance is a flat surface's at normal incidence, and the colour is that of its mirror reflection in daylight. They and ε are means over polarisations. The film is free-standing and has that mean ε, and the sunlight is AM1.5G. The sphere is far smaller than the wavelength, and a value for a range is a mean over photon energy.", "r²SCAN puts the filled d bands of Cu too high, so any transitions from them begin too low, in a true metal by some tenths of an eV. r²SCAN misplaces the f levels of La, so the transitions from or to them are unreliable.", "The lowest plasmon is taken as the first energy at which ε₁ rises through zero with an ε₂ under 2, or under 5 if that zero is sharp. The strongest peak of energy loss can lie far higher."], "values": {"unscreened_plasma_energy_of_free_electrons_eV": 3.54, "least_unscreened_plasma_energy_over_polarisations_eV": 3.31, "polarisation_of_plasmon_and_onset": "along c", "lowest_plasmon_eV": 7.08, "interband_onset_eV": null, "reflectance_percent": {"450 nm": 53, "550 nm": 58, "633 nm": 57, "650 nm": 58}, "permittivity_at_633_nm": {"ε1": -3.8, "ε2": 16}, "interband_ε2": {"0.5 eV": 112, "0.75 eV": 91, "1 eV": 51, "1.25 eV": 26, "1.5 eV": 18, "2 eV": 16, "3 eV": 12, "5 eV": 6.5}, "plasmonic_quality_−ε1/ε2_at_633_nm": 0.24, "colour_CIELAB": {"L*": 80, "a*": 0, "b*": 3, "C*": 3}, "sunlight_absorbed_by_an_opaque_piece_percent": 36, "daylight_through_a_10_nm_film_percent": 28, "width_of_hyperbolic_range_eV": 0.0, "absorption_of_a_small_sphere_in_water_um2_per_um3": {"400 to 700 nm": 18, "700 to 1350 nm": 5.2}, "mean_interband_ε2_from_800_to_2500_nm": 57}, "structure": {"cell": {"a": 5.187, "c": 4.282}, "sites": [["La", "1a", 0, 0, 0], ["Pd", "2c", "1/3", "2/3", 0], ["Cu", "3g", 0.5, 0, 0.5]], "relaxed_in": "r²SCAN", "starting_structure": "a calculated one from the Open Quantum Materials Database"}, "ground_state": {"method": "r²SCAN", "program": "dft", "energy_above_hull_meV_per_atom": 21, "magnetic_order": "none"}, "notes_on_the_results": {"notes": ["The free electrons' plasma energy is 3.54 eV (3.3 across c and 4.0 along c). The plasmon is given for light polarised along c, where the crystal conducts best. That polarisation's ε₁ first rises through zero at 0.33 eV, but with an ε₂ of 153 that is too damped to count as a plasmon. The lowest zero that is sharp, or has little loss, is the plasmon at 7.08 eV. By axis, the lowest plasmons are: none under 8 eV (a zero at 0.34 eV is too damped) across c and 7.08 eV (a zero at 0.33 eV is too damped) along c.", "Up to 8 eV, the mean ε₂ of the transitions between bands has a local peak of 113 at 0.5 eV. For light polarised along c, the ε₂ of the transitions between bands is already over 1 at 0.3 eV, the lowest energy that is looked at, so no onset is given. A clear window, in which it stays under 1 just above the plasmon, is looked for only where the plasmon lies under 5 eV.", "At 633 nm, by axis, ε is 0.65 + 17i across c and −13 + 13i along c. Depending on the polarisation, it reflects 51% across c and 70% along c, a contrast of 20 points by the unrounded values.", "Between 0.5 and 5 eV, a small sphere of it in water absorbs with its most prominent peak at 3.92 eV, where its cross-section for each volume is 65 μm² per μm³ and ε is −2.3 + 4.2i for the polarisation that absorbs most. The sphere's plasmon needs ε₁ near −3.5 and a small ε₂.", "From 7.08 eV to 8 eV, the highest that is looked at, ε₁ is negative for one polarisation and positive for another, and that is the widest of several such stretches. But to count as hyperbolic it has to be larger in size than ε₂ in both, and no such range is 0.05 eV wide. Within that stretch it comes nearest at 7.40 eV, where ε is −1.3 + 3.1i across c and 0.48 + 2.3i along c.", "The remaining notes are on the crystal's structure and ground state.", "The crystal lies 21 meV per atom above another structure of this formula, one built by analogy with a form of LaCu₃Al₂, in space group Cmmm."]}, "run_times": {"this_property": ["r²SCAN single point with independent-particle optics (6 atoms, 810 k-points, 106 bands, k·p interpolation between the k-points): 65 s on 4 vCPUs (Intel Xeon)."]}}